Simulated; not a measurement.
{"formula": "SrAlIrO6", "space_group": "P312", "property": "altermagnetism and spin splitting", "method": {"name": "r²SCAN", "program": "our DFT code", "known_error": "Its classing of a given order agreed with a second analysis for all 137 antiferromagnets in our tests, so it is as sure as the calculated order and structure."}, "notes": ["These values belong to the calculated collinear order, which may well not be the real one, and another order would have others.", "The values leave out spin–orbit coupling.", "The remaining notes are on the crystal's structure and ground state.", "Without a U, r²SCAN can turn an insulating oxide or halide with moments into a metal.", "The magnetic orders were compared without spin–orbit coupling, which is strong on Ir, and can change which is lowest.", "r²SCAN can give a metal moments that are too large, or that the real one lacks, and can choose the wrong order."], "caution": "The crystal's structure or ground state is in some doubt; see the notes after the results.", "values": {"is_altermagnet": false, "largest_spin_moment_within_a_sphere_μB": 0.7}, "structure": {"cell": {"a": 5.034, "c": 5.405}, "sites": [["Sr", "1a", 0, 0, 0], ["Al", "1d", "1/3", "2/3", 0.5], ["Ir", "1f", "2/3", "1/3", 0.5], ["O", "6l", 0.0004, 0.3786, 0.6941]], "relaxed_in": "r²SCAN", "starting_structure": "a calculated one from the Alexandria database"}, "ground_state": {"method": "r²SCAN", "program": "our DFT code", "energy_above_hull_meV_per_atom": 65, "magnetic_order": "antiferromagnetic"}, "repeats": [{"of": "an analysis of altermagnetism", "report": ["VASP calculated it again in r²SCAN, from its magnetic order and with no atom moved. The largest moment in an atom's sphere is 0.72 μB, where it was 0.70.", "Spin symmetry: it isn't an altermagnet, since a translation takes one spin's atoms to the other's, which makes the two spins' bands the same at every k-point. None of the orders that the ground state searched is one.", "VASP made no search of its own for magnetic orders."], "run_times": {"this_calculation": ["VASP, r²SCAN single point (18 atoms, 24 k-points, spin-polarised, light settings): 34 min on 4 vCPUs (AMD EPYC).", "VASP, r²SCAN single point, 2 runs (18 atoms, spin-polarised): 7.9 min (96 k-points) and 13 min (245 k-points) on 16 vCPUs (Intel Xeon).", "Together these used 7.8 vCPU-hours."]}}], "notes_on_the_results": {"notes": ["In the calculated order, spins are opposed in 2/3 of the Ir–Ir pairs at 5.03 Å and in all at 5.41 Å. The real crystal's pattern can be another.", "It isn't an altermagnet, since a translation takes one spin's atoms to the other's, which makes the two spins' bands the same at every k-point. None of the orders that were searched is one.", "The remaining notes are on the crystal's structure and ground state.", "In its magnetic order, a distortion strains the crystal by up to 0.7% and shifts atoms by up to 0.02 Å, which is averaged out in the structure that is given."]}}